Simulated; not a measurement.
{"material": "P4₂/mnm CrO₂(100) on Cmcm HfSi₂(001)", "family": "joints between two conductors", "design": {"substrate": "HfSi2", "film": "CrO2", "fit": 1}, "method": "One abrupt interface between two stoichiometric slabs in vacuum, at 0 K, with the film strained to the substrate. Indices are on the axes of each space group's standard setting. Each crystal was relaxed beforehand in r²SCAN+rVV10 in VASP. The learned potential PET-MAD ranked its faces and endings, and with D3 chose the arrangement, and but for magnetic metals and some other magnets set the film's thinning and inner displacements and each slab's far face, which DFT holds as they are. r²SCAN+rVV10 in our DFT code (PAW, 480 eV, dipole correction) relaxed up to 6 Å on each side of the interface, and the same atoms of each slab alone, for up to three pairs of endings. The values are those of the pair with the highest work of separation less the cost of its two cuts, which is the potential's less what the bare slabs gain in DFT.", "check_against_measurements": {"summary": "The works were compared with published values for 30 pairs. The 6 pairs of solid elements, whose values rest on estimated surface energies, were 0.27 J/m² off (root mean square), but the 24 of a metal on a carbide, nitride or boride, mostly measured as liquid drops and then raised by 28% (the median by which the solid metals' calculated surface energies exceed their liquids' measured surface tensions), were 1.3 J/m² too high on average, and their differences hardly beat predicting none (1.15 against 1.26 J/m²). The work functions of 41 faces, nearly all of elements, were 0.31 eV off, and 0.11 eV too low on average. Works between other compounds, and the distance, are unchecked. About a fifth of the library was added after this comparison: most of its magnets, ordered alloys and semimetals, every crystal of over 24 atoms, and those with Pr, Nd or a noble gas.", "properties": {"work of separation": {"bar": "missed, with an error in a change of 1.18 J/m², against a bar of 0.45 and 1.44 for predicting no change", "least_change_taken_as_resolved": "1.45 J/m²"}, "contact potential": {"bar": "missed, with an error in a change of 0.41 eV, against a bar of 0.30 and 0.82 for predicting no change", "least_change_taken_as_resolved": "0.45 eV"}}}, "warnings": ["r²SCAN often makes a magnetic metal's moments too large, as it may CrO₂'s.", "Nothing tests how far the two crystals would react in time, or whether this interface could be grown. Other faces, endings or oxygen contents can give very different values."], "substrate": {"formula": "HfSi2", "space_group": "Cmcm", "lattice_lengths_A": [3.649, 14.542, 3.638], "face": "(001)", "cells_in_the_ending": 1, "outer_planes_before_relaxing": "HfSi₂, HfSi₂ at 1.8 Å", "on_the_relaxed_bare_face": "each element's outermost atom lies at a depth of 0.0 Å for Si and 0.2 Å for Hf", "bare_work_function_eV": 4.45}, "film": {"formula": "CrO2", "space_group": "P4_2/mnm", "lattice_lengths_A": [4.406, 4.406, 2.914], "face": "(100)", "cells_in_the_ending": 1, "outer_planes_before_relaxing": "O, Cr at 0.9 Å, O at 1.7 Å, O at 2.2 Å", "on_the_relaxed_bare_face": "each element's outermost atom lies at a depth of 0.0 Å for O and 1.0 Å for Cr", "note": "The lattice lengths are the unstrained crystal's, and the bare levels the strained film's.", "bare_work_function_eV": 6.56}, "fit": "4 cells of CrO₂(100) on 2 of HfSi₂(001), with [012] along [100], in 53.1 Å² and 114 atoms; the film is strained by +3.8% and −0.4% in the plane and −1.8% along its normal", "values": {"work_of_separation_J_per_m2": 2.86, "shortest_distance_across_A": 1.64, "contact_potential_eV": 2.1}, "standard_errors": {}, "definitions": {"work_of_separation_J_per_m2": "The energy to part the interface into two relaxed slabs, with the film still strained.", "shortest_distance_across_A": "The shortest distance between an atom of the substrate and one of the film.", "contact_potential_eV": "The film's work function less the substrate's, on the bare faces that join."}, "search": ["the learned potential PET-MAD, with D3's dispersion, relaxed 32 placings, and has a work of separation of 2.18 J/m² for this one", "HfSi₂ ends, before relaxing and in one cell of its face, in HfSi₂, HfSi₂ at 1.8 Å", "CrO₂ ends, before relaxing and in one cell of its face, in O, Cr at 0.9 Å, O at 1.7 Å, O at 2.2 Å", "the potential has no spin, and was given V in place of Cr", "in the search, magnetic CrO₂ kept its bulk's structure throughout"], "other_endings": [], "bonding": "shortest distance across 1.64 Å (O–Si, the film's atom first); contacts within 1.17 times their covalent radii and 0.7 Å of both atoms' shortest: O–Si 3.8 per nm² at 1.64–1.68 Å, O–Hf 3.8 per nm² at 1.92–1.96 Å", "magnetism": ["bulk CrO₂ is ferromagnetic, with 2.3 µB on Cr and 2.0 µB for each formula unit, which came lowest from 7 collinear starts in VASP's r²SCAN before it was relaxed, by 91 meV for each magnetic atom; longer and non-collinear orders weren't tried, and the real crystal's may differ", "in our DFT code's spheres, which differ from VASP's, its magnetic atoms nearest the interface have 1.8 to 2.2 µB on Cr, against 1.6 µB on Cr at the bare face; inside the slab they have 1.9 µB on Cr", "with spins started as in the bulk, the joined cell has 51.9 µB, and its parts 48.0"], "moments_of_the_structures_atoms_bohr_magnetons": [-0.0, -0.0, -0.0, -0.0, -0.0, -0.0, 0.0, -0.0, -0.0, -0.0, -0.0, 0.0, -0.0, -0.0, -0.0, -0.0, -0.0, 0.0, 0.01, -0.0, 0.0, -0.0, -0.0, -0.0, -0.0, -0.0, -0.0, -0.0, -0.0, -0.0, -0.0, -0.0, -0.0, 0.0, 0.0, -0.0, -0.01, -0.0, -0.0, 0.01, 0.0, -0.0, -0.32, 1.97, -0.09, -0.11, 1.87, -0.13, -0.12, 1.88, -0.11, -0.1, 1.9, -0.09, -0.1, 1.96, -0.06, -0.07, 2.18, 0.02, -0.32, 1.97, -0.09, -0.11, 1.87, -0.13, -0.12, 1.88, -0.11, -0.11, 1.91, -0.1, -0.12, 2.01, -0.06, -0.03, 2.12, -0.03, -0.32, 1.96, -0.09, -0.11, 1.87, -0.13, -0.12, 1.88, -0.11, -0.1, 1.88, -0.1, -0.11, 1.87, -0.06, -0.03, 1.76, 0.02, -0.32, 1.97, -0.09, -0.11, 1.87, -0.13, -0.12, 1.88, -0.11, -0.1, 1.88, -0.09, -0.1, 2.0, -0.05, -0.05, 2.1, 0.02], "structure": {"cell_A": [[-7.299, 0.0, 0.0], [1.825, -7.271, 0.0], [0.0, 0.0, 38.4]], "symbols": "Hf Si Si Hf Si Si Hf Si Si Hf Si Si Hf Si Si Hf Si Si Hf Si Si Hf Si Si Hf Si Si Hf Si Si Hf Si Si Hf Si Si Hf Si Si Hf Si Si O Cr O O Cr O O Cr O O Cr O O Cr O O Cr O O Cr O O Cr O O Cr O O Cr O O Cr O O Cr O O Cr O O Cr O O Cr O O Cr O O Cr O O Cr O O Cr O O Cr O O Cr O O Cr O O Cr O O Cr O", "substrate_atoms": 42, "positions_from_the_learned_potential_A": [[-5.47, -5.75, 6.85], [-5.47, -0.54, 6.59], [0.01, -3.69, 6.86], [0.0, -1.5, 8.51], [0.0, -6.55, 8.58], [-5.47, -3.63, 8.54], [-5.47, -5.73, 10.41], [-5.47, -0.81, 10.39], [0.0, -3.63, 10.42], [-0.0, -1.53, 12.21], [0.0, -6.49, 12.21], [-5.47, -3.63, 12.21], [-5.45, -5.74, 14.04], [-5.46, -0.78, 14.04], [0.01, -3.65, 14.04], [-0.05, -1.51, 15.78], [-0.02, -6.49, 15.75], [-5.41, -3.6, 15.95], [-5.51, -5.78, 17.54], [-5.82, -0.77, 17.9], [0.02, -3.63, 17.64], [-1.82, -5.75, 6.85], [-1.82, -0.54, 6.59], [-3.64, -3.69, 6.86], [-3.65, -1.5, 8.51], [-3.65, -6.55, 8.58], [-1.82, -3.63, 8.54], [-1.82, -5.73, 10.41], [-1.82, -0.81, 10.39], [-3.65, -3.63, 10.42], [-3.65, -1.53, 12.21], [-3.65, -6.49, 12.21], [-1.82, -3.63, 12.21], [-1.85, -5.75, 14.01], [-1.85, -0.79, 14.01], [-3.64, -3.63, 14.04], [-3.63, -1.49, 15.91], [-3.62, -6.61, 15.94], [-1.84, -3.63, 15.84], [-1.74, -5.79, 17.65], [-1.75, -0.61, 17.77], [-3.44, -3.63, 17.67], [-2.28, -4.02, 31.81], [-1.67, -5.64, 30.96], [-3.36, -5.45, 30.11], [-0.85, -4.54, 29.65], [-1.45, -2.92, 28.8], [-2.5, -6.75, 27.94], [-2.28, -4.02, 27.49], [-1.67, -5.64, 26.63], [-3.36, -5.45, 25.78], [-0.85, -4.54, 25.32], [-1.45, -2.92, 24.47], [-2.5, -6.75, 23.62], [-2.28, -4.02, 23.16], [-1.67, -5.64, 22.31], [-3.36, -5.45, 21.45], [-0.85, -4.54, 21.0], [-1.45, -2.92, 20.15], [-2.5, -6.75, 19.29], [-4.56, -2.2, 31.81], [-3.96, -3.83, 30.96], [-5.64, -3.64, 30.11], [-3.13, -2.73, 29.65], [-3.73, -1.1, 28.8], [-4.78, -4.93, 27.94], [-4.56, -2.2, 27.49], [-3.96, -3.83, 26.63], [-5.64, -3.64, 25.78], [-3.13, -2.73, 25.32], [-3.73, -1.1, 24.47], [-4.78, -4.93, 23.62], [-4.56, -2.2, 23.16], [-3.96, -3.83, 22.31], [-5.64, -3.64, 21.45], [-3.13, -2.73, 21.0], [-3.73, -1.1, 20.15], [-4.78, -4.93, 19.29], [0.01, -5.84, 31.81], [-1.22, -0.19, 30.96], [-2.9, -0.0, 30.11], [1.43, -6.36, 29.65], [0.83, -4.74, 28.8], [-2.05, -1.29, 27.94], [0.01, -5.84, 27.49], [-1.22, -0.19, 26.63], [-2.9, -0.0, 25.78], [1.43, -6.36, 25.32], [0.83, -4.74, 24.47], [-2.05, -1.29, 23.62], [0.01, -5.84, 23.16], [-1.22, -0.19, 22.31], [-2.9, -0.0, 21.45], [1.43, -6.36, 21.0], [0.83, -4.74, 20.15], [-2.05, -1.29, 19.29], [-6.84, -0.38, 31.81], [-6.24, -2.01, 30.96], [-0.62, -1.82, 30.11], [-5.41, -0.91, 29.65], [-4.18, -6.55, 28.8], [0.23, -3.11, 27.94], [-6.84, -0.38, 27.49], [-6.24, -2.01, 26.63], [-0.62, -1.82, 25.78], [-5.41, -0.91, 25.32], [-4.18, -6.55, 24.47], [0.23, -3.11, 23.62], [-6.84, -0.38, 23.16], [-6.24, -2.01, 22.31], [-0.62, -1.82, 21.45], [-5.41, -0.91, 21.0], [-4.18, -6.55, 20.15], [0.23, -3.11, 19.29]], "relaxed_positions_A": [[-5.47, -5.75, 6.85], [-5.47, -0.54, 6.59], [0.01, -3.69, 6.86], [0.0, -1.5, 8.51], [0.0, -6.55, 8.58], [-5.47, -3.63, 8.54], [-5.47, -5.73, 10.41], [-5.47, -0.81, 10.39], [0.0, -3.63, 10.42], [0.0, -1.53, 12.21], [0.0, -6.49, 12.21], [-5.47, -3.63, 12.21], [-5.49, -5.75, 14.08], [-5.48, -0.77, 14.0], [0.04, -3.63, 14.05], [0.01, -1.5, 15.82], [0.01, -6.71, 16.09], [-5.49, -3.59, 15.98], [-5.34, -5.7, 17.65], [-5.55, -0.63, 17.76], [-0.03, -3.47, 17.85], [-1.82, -5.75, 6.85], [-1.82, -0.54, 6.59], [-3.64, -3.69, 6.86], [-3.65, -1.5, 8.51], [-3.65, -6.55, 8.58], [-1.82, -3.63, 8.54], [-1.82, -5.73, 10.41], [-1.82, -0.81, 10.39], [-3.65, -3.63, 10.42], [-3.65, -1.53, 12.21], [-3.65, -6.49, 12.21], [-1.82, -3.63, 12.21], [-1.8, -5.78, 14.02], [-1.82, -0.73, 14.07], [-3.65, -3.63, 14.03], [-3.68, -1.49, 15.83], [-3.61, -6.56, 15.84], [-1.81, -3.67, 15.72], [-1.84, -5.74, 17.79], [-1.85, -1.63, 17.85], [-3.37, -3.58, 17.53], [-1.91, -3.55, 32.24], [-1.31, -5.18, 31.39], [-2.99, -4.99, 30.53], [-0.48, -4.08, 30.08], [-1.08, -2.45, 29.23], [-2.14, -6.28, 28.37], [-1.91, -3.55, 27.92], [-1.31, -5.18, 27.06], [-2.99, -4.99, 26.21], [-0.48, -4.08, 25.75], [-1.08, -2.47, 24.92], [-2.16, -6.32, 24.03], [-1.91, -3.58, 23.6], [-1.33, -5.21, 22.8], [-2.97, -4.93, 21.83], [-0.48, -4.1, 21.4], [-1.06, -2.46, 20.66], [-2.04, -6.21, 19.64], [-4.19, -1.74, 32.24], [-3.59, -3.36, 31.39], [-5.27, -3.17, 30.53], [-2.77, -2.26, 30.08], [-3.37, -0.64, 29.23], [-4.42, -4.46, 28.37], [-4.19, -1.74, 27.92], [-3.59, -3.36, 27.06], [-5.27, -3.17, 26.21], [-2.77, -2.26, 25.75], [-3.37, -0.65, 24.92], [-4.44, -4.49, 24.02], [-4.2, -1.76, 23.58], [-3.59, -3.37, 22.78], [-5.25, -3.14, 21.77], [-2.8, -2.28, 21.3], [-3.31, -0.57, 20.67], [-4.96, -4.99, 19.43], [0.37, -5.37, 32.24], [-0.86, 0.27, 31.39], [-2.54, 0.46, 30.53], [1.8, -5.9, 30.08], [1.2, -4.27, 29.23], [-1.69, -0.83, 28.37], [0.37, -5.37, 27.92], [-0.86, 0.27, 27.06], [-2.54, 0.46, 26.21], [1.8, -5.9, 25.75], [1.2, -4.28, 24.92], [-1.69, -0.87, 24.04], [0.34, -5.42, 23.64], [-0.86, 0.24, 22.82], [-2.49, 0.5, 21.87], [1.81, -5.9, 21.54], [1.2, -4.3, 20.78], [-1.78, -0.97, 19.35], [-6.48, 0.08, 32.24], [-5.88, -1.54, 31.39], [-0.26, -1.35, 30.53], [-5.05, -0.44, 30.08], [-3.82, -6.09, 29.23], [0.6, -2.64, 28.37], [-6.48, 0.08, 27.92], [-5.88, -1.54, 27.06], [-0.26, -1.35, 26.21], [-5.05, -0.44, 25.75], [-3.82, -6.09, 24.92], [0.59, -2.69, 24.01], [-6.48, 0.03, 23.62], [-5.88, -1.55, 22.77], [-0.22, -1.3, 21.79], [-5.04, -0.44, 21.35], [-3.8, -6.08, 20.71], [0.46, -2.99, 19.38]], "largest_force_eV_per_A": 0.065}, "run_times": ["structure search with the learned potential PET-MAD and D3 (114 atoms): 157 s on 16 vCPUs (AMD EPYC).", "r²SCAN+rVV10 relaxation of a slab in our DFT code, 4 runs (42 to 114 atoms): 38 to 1,397 s each on 16 vCPUs (AMD EPYC).", "r²SCAN+rVV10 single point of a slab in our DFT code (114 atoms): 324 s on 60 vCPUs (AMD EPYC).", "r²SCAN+rVV10 single point of a slab in our DFT code, 2 runs (42 to 72 atoms): 58 to 208 s each on 16 vCPUs (AMD EPYC)."]}